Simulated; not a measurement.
{"formula": "LaRh", "space_group": "Cmcm", "property": "phonon-limited electrical resistivity", "method": {"name": "Harmonic phonons and their coupling to the electrons by linear response in r²SCAN, without spin–orbit coupling, and then the Boltzmann equation, whose result our own script scales to the converged plasma energy", "program": "dft", "known_error": "In our tests it gave 0.35 to 1.6 times the measured resistivities of 37 compounds, and typically 0.85 times."}, "notes": ["The mesh of phonons stands for a supercell 12 Å wide. The electrons' smearing of 0.4 eV, with which the phonons were calculated, can hide a weak charge-density wave. For the sums over the Fermi surface, the phonons and their coupling were interpolated onto a much denser mesh.", "The resistivity that is given without an axis is the inverse of the conductivity's mean over directions, the mean free path is a mean too, and the plasma energy a root mean square.", "In our tests on 20 superconductors, λ in r²SCAN was typically 1.5 times the value inferred from experiment."], "caution": "Some of these results are doubtful; see the notes after them.", "values": {"resistivity_300K_microohm_cm": 29, "resistivity_by_axis_300K_microohm_cm": {"a": 32, "b": 46, "c": 20}, "resistivity_rise_300K_percent_per_K": 0.34, "resistivity_77K_microohm_cm": 6.3, "resistivity_of_8nm_wire_along_best_of_three_axes_300K_microohm_cm": 38, "current_weighted_mean_free_path_300K_nm": 11, "drude_lifetime_300K_fs": 18, "electronic_thermal_conductivity_by_wiedemann_franz_300K_W_per_m_K": 25, "plasma_energy_eV": 3.0, "plasma_energy_by_axis_eV": {"a": 2.9, "b": 2.4, "c": 3.6}, "root_mean_square_fermi_speed_1e6_m_per_s": 0.51, "states_of_both_spins_at_fermi_level_per_eV_per_atom": 0.33, "electron_phonon_coupling_lambda": 0.23, "transport_electron_phonon_coupling": 0.23, "phonon_energy_below_which_half_of_the_transport_coupling_lies_meV": 9.2, "phonon_energy_below_which_half_of_the_resistivity_at_77K_lies_meV": 9.0}, "structure": {"cell": {"a": 3.972, "b": 11.518, "c": 4.13}, "sites": [["La", "4c", 0, 0.1383, 0.25], ["Rh", "4c", 0, 0.4118, 0.25]], "relaxed_in": "r²SCAN", "starting_structure": "a calculated one from the Materials Project"}, "ground_state": {"method": "r²SCAN", "program": "dft", "energy_above_hull_meV_per_atom": 43, "magnetic_order": "none"}, "notes_on_the_results": {"notes": ["The density of states is averaged over much less than 0.1 eV, and a mean over that range differs from it.", "In μΩ cm, the resistivity is 1207 times the transport coupling, λ_tr, over the square of the plasma energy in eV, times 0.99 for how fully 300 K excites the phonons, and times 0.99 for the rest: the current favours the states that scatter least, and the bands change within kT of the Fermi level. The rise with temperature and the value at 77 K are by Ziman's formula, which at 77 K lay 10 to 80% above the full Boltzmann equation in our tests.", "The wire is a square one along c, the best of three directions at right angles, whose walls scatter every electron diffusely. Wires in other directions may differ: in our two tests on cubic metals, they gave up to 7% more in NiAl, and about twice as much in ReO₃.", "The mean free path isn't scaled to the converged plasma energy, and its convergence with the mesh for the Fermi surface wasn't checked. With an eighth of the points on the mesh for the Fermi surface, the resistivity comes out 1% higher, and the wire's differs by 6%. The full mesh's density of states is within 3% of the converged one. The phonons' own mesh wasn't refined. At q = (0, 1, 0), q = (0, 1, 0.5), q = (0.5, 0.5, 0) and q = (0.5, 0.5, 0.5) in the reciprocal axes of the cell that is given, where a distortion would double the primitive cell, the phonons are merely interpolated, so an instability there could be missed.", "The remaining notes are on the crystal's structure and ground state.", "The crystal lies 43 meV per atom above another structure of this formula, one from Alexandria in space group P6_3/mmc."]}, "run_times": {"this_property": ["r²SCAN single point (4 atoms, 120 k-points): 6 s on 4 vCPUs (AMD EPYC).", "r²SCAN relaxation (4 atoms, 400 k-points, 4 steps): 13 s on 4 vCPUs (AMD EPYC).", "r²SCAN relaxation (4 atoms, 2,304 k-points, 4 steps): 15 s on 16 vCPUs (AMD EPYC).", "r²SCAN DFPT electron–phonon coupling with its ground state, Boltzmann resistivity and Eliashberg equations (4 atoms, 324 k-points, 12-point q-mesh, 12,000-point fine k- and q-mesh): 44 min on 16 vCPUs (AMD EPYC).", "Together these used 12 vCPU-hours."]}}